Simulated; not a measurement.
{"formula": "LaRu2C2", "space_group": "Fddd", "property": "orbital make-up of the electronic states", "method": {"name": "r²SCAN, with Löwdin's projections of the states", "program": "our DFT code", "known_error": "In our tests on 61 crystals, our DFT code and VASP agreed within 0.05 eV on a centre and 1 point on a share nine times in ten, but another choice of orbitals often changes a share by 10 to 60% of itself, and typically moves a centre by 0.1 eV, or by 0.3 for an early metal's d and 0.7 for a metal's p."}, "notes": ["Our DFT code projects the states on free atoms' orbitals, made orthogonal by Löwdin's method, and our own script averages over energy, so counts and shares are approximate.", "A shell's centre is the mean energy of the middle 80% of its filled states, over all its element's atoms, and its marks are the means around their 10% and 90% points. Its count includes its share of the bonds, so a formally empty shell has one too.", "Energies are from the Fermi level, and states are counted down to −12 eV, or −17 for La 5d and C 2p. A shell may have gaps between its marks, so its centre is a mean and needn't be a level. Weight in a distant band can pull a mark far out, and the centre too.", "Densities of states are of both spins, and are converged to about 5%, except beside narrow peaks and in dips. Those at the Fermi level are averaged over about 0.1 eV, so beside a steep edge they take in its tail.", "The rest of the states lies in shells that aren't named, such as most elements' outer s, or in no orbital, as between the atoms. Most metals' empty p shells aren't projected on, so their neighbours' counts and shares take in part of that weight.", "The d shell of La is wide enough to take in part of the neighbours' states, so its weight in the filled states and at the Fermi level can be too high.", "The f shell of La is empty in the free atom, so its count is mixed in from other states, and its weight in the filled states and at the Fermi level depends much on the projection."], "values": {"filled_shells": {"La 5d": {"electrons_per_atom": 2.0, "centre_eV": -3.23, "lower_mark_eV": null, "upper_mark_eV": -0.5}, "La 4f": {"electrons_per_atom": 0.2, "centre_eV": -2.28, "lower_mark_eV": -5.5, "upper_mark_eV": -0.4}, "Ru 4d": {"electrons_per_atom": 6.7, "centre_eV": -3.57, "lower_mark_eV": -6.3, "upper_mark_eV": -1.3}, "C 2p": {"electrons_per_atom": 3.1, "centre_eV": -5.08, "lower_mark_eV": -6.7, "upper_mark_eV": -2.5}}, "states_at_the_fermi_level_per_eV_per_atom": 0.51, "mean_states_per_eV_per_atom_in_ranges_from_the_fermi_level": {"−1.5 to 0 eV": 0.34, "−0.3 to 0 eV": 0.41, "0 to 0.3 eV": 0.62, "0 to 1.5 eV": 0.59}, "shares_at_the_fermi_level_percent": {"Ru 4d": 46, "La 5d": 29, "C 2p": 15, "La 4f": 4, "the rest": 7}, "states_at_the_fermi_level_per_eV_per_atom_of_its_element": {"La 5d": 0.73, "La 4f": 0.1, "Ru 4d": 0.58, "C 2p": 0.19}}, "structure": {"origin_choice": 2, "cell": {"a": 6.325, "b": 9.115, "c": 9.791}, "sites": [["La", "8a", 0.125, 0.125, 0.125], ["Ru", "16g", 0.125, 0.125, 0.4894], ["C", "16f", 0.125, 0.4438, 0.125]], "relaxed_in": "r²SCAN", "starting_structure": "a calculated one, made by putting other elements into a structure from the Materials Project or the Crystallography Open Database and relaxing it with the learned potential PET-OMat"}, "ground_state": {"method": "r²SCAN", "program": "our DFT code", "energy_above_hull_meV_per_atom": 40, "magnetic_order": "none"}, "notes_on_the_results": {"notes": ["Part of La 5d lies far down, among the s bands, which pull its lower mark down to −9.1 eV, so that isn't given as a value.", "Within 1.5 eV of the Fermi level the density of states, per eV and atom and averaged over about 0.1 eV, is highest (0.98) at +1.45 eV. Within 1.5 eV of the Fermi level it is lowest (0.23) at −0.70 eV."]}, "run_times": {"this_property": ["Our DFT code, r²SCAN single point with density of states (10 atoms, 8×8×8 k-mesh, 14×14×14 k-mesh for the density of states): 27 s on 16 vCPUs (AMD EPYC)."]}}